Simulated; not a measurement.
{"formula": "C12H24Ca2CoN6O24", "space_group": "P-1", "property": "band gap", "method": {"name": "HSE06, without phonons or spin–orbit coupling", "program": "dft", "known_error": "In our tests on 44 magnetic insulators of 3d metals, HSE06 missed the measured gap, mostly an edge of absorption, by 0.7 eV on average, and was usually too wide."}, "notes": ["Excitations within a partly filled d shell can absorb light far below this gap.", "Coordinates of k are in the reciprocal axes of the conventional cell.", "The remaining notes are on the crystal's structure and ground state.", "r²SCAN+U+rVV10 can choose the wrong magnetic order, or give one to a crystal that really has none."], "caution": "The crystal's structure or ground state is in some doubt; see the notes after the results.", "values": {"band_gap_eV": 3.6, "gap_type": "direct", "valence_top_at": "zone-boundary point k = (0, 0.5, 0)", "conduction_bottom_at": "zone-boundary point k = (0, 0.5, 0)", "least_direct_gap_eV": 3.6, "sizes_of_the_largest_moments_within_atomic_spheres_μB": {"Co": 2.65}}, "structure": {"cell": {"a": 6.494, "b": 7.736, "c": 13.514, "alpha": 79.8, "beta": 84.63, "gamma": 76.86}, "sites": [["Ca", "2i", 0.1427, 0.3394, 0.4061], ["Co", "1a", 0, 0, 0], ["C", "2i", 0.0298, 0.9412, 0.2139], ["C", "2i", 0.1574, 0.1329, 0.802], ["C", "2i", 0.2208, 0.2438, 0.6156], ["C", "2i", 0.2684, 0.2221, 0.7244], ["C", "2i", 0.364, 0.1908, 0.916], ["C", "2i", 0.47, 0.2847, 0.8378], ["O", "2i", -0.0023, 0.4723, 0.1108], ["O", "2i", 0.0581, 0.6633, 0.7365], ["O", "2i", 0.0862, 0.9196, 0.3025], ["O", "2i", 0.1048, 0.3902, 0.5788], ["O", "2i", 0.1172, 0.0167, 0.1365], ["O", "2i", 0.1501, 0.8069, 0.5153], ["O", "2i", 0.1743, 0.502, 0.2337], ["O", "2i", 0.2032, 0.7481, 1.0036], ["O", "2i", 0.3082, 0.1231, 0.5644], ["O", "2i", 0.3627, 0.1037, 0.3308], ["O", "2i", 0.3951, 0.7188, 0.8255], ["O", "2i", 0.4555, 0.4395, 0.4052], ["N", "2i", 0.0386, 0.438, 0.2004], ["N", "2i", 0.2077, 0.1185, 0.8974], ["N", "2i", 0.4211, 0.3009, 0.7427], ["H", "2i", 0.1416, 0.6441, 0.0293], ["H", "2i", 0.1408, 0.8361, 0.4425], ["H", "2i", 0.1892, 0.9087, 0.536], ["H", "2i", 0.2743, 0.0268, 0.3113], ["H", "2i", 0.2766, 0.7308, 0.9373], ["H", "2i", 0.2853, 0.7006, 0.7864], ["H", "2i", 0.4008, 0.1787, 0.9939], ["H", "2i", 0.4187, 0.6166, 0.5581], ["H", "2i", 0.408, 0.65, 0.1478], ["H", "2i", 0.4902, 0.7772, 0.778], ["H", "2i", 0.4757, 0.0246, 0.3712], ["H", "2i", 0.4958, 0.5328, 0.3515]], "relaxed_in": "r²SCAN+U+rVV10 (U = 2.3 eV on Co)", "starting_structure": "a measured one from the Crystallography Open Database"}, "ground_state": {"method": "r²SCAN+U+rVV10", "program": "dft", "energy_above_hull_meV_per_atom": 239, "band_gap_eV": 2.44, "magnetic_order": "ferromagnetic", "kind_of_order_is_decided_in_this_method": false}, "notes_on_the_results": {"notes": ["Both edges belong to the majority spin.", "The valence bands are as high at Γ, to within 0.01 eV.", "The conduction bands are as low at the zone-boundary point k = (0, 0.5, 0.5), to within 0.01 eV.", "The remaining notes are on the crystal's structure and ground state.", "Its volume ends 7% smaller than in the measured structure from which it began. The calculation leaves out thermal and zero-point expansion.", "The magnetic order is undecided, since the lowest states are too close to rank with confidence."]}, "run_times": {"this_property": ["HSE06 single point with band energies (69 atoms, 18 k-points, bands at 7 k-points, spin-polarised): 1.8 min on 32 vCPUs (AMD EPYC)."]}}